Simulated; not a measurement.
{"formula": "K3Cr2HfSe6", "space_group": "C2/m", "property": "relaxed structure and formation energy", "method": {"name": "r²SCAN+rVV10", "program": "dft"}, "notes": ["A learned potential took the relaxation's first steps, and DFT finished it. No distortion of lower symmetry was looked for, except any that an order of spins or orbitals brings, so the crystal may be unstable against one.", "The values with spin–orbit coupling rest on a further run, with no atom moved and the spins started along c. All the others leave it out.", "The hull is built from a list of measured and predicted phases of these elements, in the same method. Most of those were relaxed by a learned potential and then loosely by DFT, which in a few left the potential's cell as it was.", "In our tests the cohesive energies of 22 transition metals missed by 0.4 eV per atom on average, and a compound carries its elements' errors in proportion.", "The states at the Fermi level are averaged over about 0.1 eV.", "A label such as K1 counts that element's sites, in the structure's order.", "Our list of phases has no other structure of this formula, so none was compared.", "Without a U, r²SCAN+rVV10 can turn an insulating sulfide or selenide with moments into a metal, as r²SCAN did GaV₄S₈ in our tests, though most such metals had no gap in HSE06 either.", "r²SCAN+rVV10 can give a metal moments that are too large, or that the real one lacks, and can choose the wrong order.", "r²SCAN puts the magnetic metals Cr, Fe and Co too low in energy beside many of their compounds, so this crystal's energy above the hull may be too high."], "caution": "Some of these results are doubtful; see the notes after them.", "structure": {"cell": {"a": 6.792, "b": 11.584, "c": 7.812, "beta": 107.26}, "sites": [["K", "2a", 0, 0, 0], ["K", "4g", 0, 0.3345, 0], ["Cr", "4h", 0, 0.1663, 0.5], ["Hf", "2d", 0, 0.5, 0.5], ["Se", "4i", 0.2239, 0, 0.6883], ["Se", "8j", 0.2277, 0.3301, 0.6917]], "relaxed_in": "r²SCAN+rVV10", "before_relaxation": {"source": "a calculated one from the Alexandria database", "space_group": "C2/m", "cell": {"a": 6.801, "b": 11.775, "c": 7.895, "beta": 106.67}, "sites": [["K", "2a", 0, 0, 0], ["K", "4g", 0, 0.3341, 0], ["Cr", "4h", 0, 0.1668, 0.5], ["Hf", "2d", 0, 0.5, 0.5], ["Se", "4i", 0.2237, 0, 0.6868], ["Se", "8j", 0.2315, 0.3308, 0.6872]]}}, "values": {"formation_energy_eV_per_atom": -1.258, "energy_above_hull_meV_per_atom": 28, "cohesive_energy_eV_per_atom": 4.02, "band_gap_eV": 0.0, "states_at_fermi_level_per_eV_per_atom": 0.48, "unenhanced_sommerfeld_coefficient_mJ_per_K2_per_mol_of_atoms": 1.12, "density_g_per_cm3": 4.94, "volume_Å3_per_atom": 24.46, "magnetic_order": "ferromagnetic", "kind_of_order_is_decided_in_this_method": false, "net_moment_μB_per_formula_unit": 7.0, "formation_energy_with_spin_orbit_eV_per_atom": -1.256, "band_gap_with_spin_orbit_eV": 0.0, "states_at_fermi_level_with_spin_orbit_per_eV_per_atom": 0.48, "dimensions_of_bonding": 3, "is_polar": false, "nearest_neighbours_Å": {"Cr–Se": 2.62, "Hf–Se": 2.67, "K–Se": 3.2}, "neighbours": {"K1": "6 Se at 3.23 Å", "K2": "6 Se (2 at 3.20 and 4 at 3.23 Å)", "Cr": "6 Se (4 at 2.62 and 2 at 2.70 Å) [CrSe₆ octahedron, angles 85 to 95°]", "Hf": "6 Se (4 at 2.67 and 2 at 2.71 Å) [HfSe₆ octahedron, angles 85 to 95°]", "Se1": "2 Cr at 2.62 Å, 1 Hf at 2.71 Å and 3 K at 3.23 Å", "Se2": "2 Cr at 2.62 and 2.70 Å, 1 Hf at 2.67 Å and 3 K (1 at 3.20 and 2 at 3.23 Å)"}, "shortest_distances_of_other_pairs_Å": {"K–K": 3.83, "Cr–Cr": 3.85, "Cr–Hf": 3.87}, "lowest_mixture_of_other_formulas": [{"formula": "K2HfSe3", "space_group": "C2/m", "share_of_atoms": 0.5, "formation_energy_eV_per_atom": -1.57, "structure_is_from": "OQMD"}, {"formula": "KCr3Se5", "space_group": "C2/m", "share_of_atoms": 0.25, "formation_energy_eV_per_atom": -0.995, "structure_is_by_analogy": true}, {"formula": "KCrSe2", "space_group": "R-3m", "share_of_atoms": 0.222, "formation_energy_eV_per_atom": -1.133, "structure_is_by_analogy": true}, {"formula": "Cr", "share_of_atoms": 0.028}], "energy_above_that_mixture_meV_per_atom": 28}, "notes_on_the_results": {"notes": ["Through its 6 Se, Cr shares edges with 3 Cr and 3 Hf. Through its 6 Se, Hf shares edges with 6 Cr. That count leaves out K.", "The formation energy is relative to bcc K, antiferromagnetic bcc Cr, hcp Hf and trigonal Se.", "The magnetic order is undecided, since the lowest states are too close to rank with confidence.", "Its Fermi level lies about 0.3 eV above a gap of about 1.2 eV, with 1 electron between them for every 12 atoms."], "on_the_method": {"known_error": "On compounds with a large volume per atom in our tests, it missed measured formation enthalpies by 0.06 eV per atom and volumes by 1.7% on average. Its competing phases and elements may have used any of our builds. Put on one zero, their energies agreed within 0.13 meV per atom in nine of ten, but about one magnetic run in fifty ended in another state."}}, "run_times": {"relaxation_and_ground_state": ["The learned potential PET-OMat, first guess at the structure, which DFT may not use (12 atoms): 11 s on 4 vCPUs (AMD EPYC).", "r²SCAN+rVV10 single point (12 atoms, 32 k-points, spin-polarised): 24 s on 4 vCPUs (Intel Xeon).", "r²SCAN+rVV10 single point, 17 runs (spin-polarised): from 15 s (12 atoms, 180 k-points, light settings) to 2.8 min (24 atoms, 180 k-points) on 16 vCPUs (Intel Xeon), summing to 15 min.", "r²SCAN+rVV10 relaxation, 2 runs (spin-polarised): 87 s (12 atoms, 180 k-points, 7 steps) and 2.6 min (24 atoms, 84 k-points, 8 steps) on 16 vCPUs (Intel Xeon).", "r²SCAN+rVV10 single point with band energies, 3 runs (12 atoms, 360 k-points, spin-polarised): from 59 s (bands at 27 k-points) to 81 s (bands at 15 k-points) on 16 vCPUs (Intel Xeon), summing to 3.5 min.", "r²SCAN+rVV10 single point with density of states (12 atoms, 63 k-points, 504-point k-mesh for the density of states, spin-polarised): 34 s on 16 vCPUs (Intel Xeon).", "r²SCAN+rVV10+SOC single point with density of states (12 atoms, 63 k-points, 504-point k-mesh for the density of states): 1.9 min on 16 vCPUs (Intel Xeon).", "Together these used 6.8 vCPU-hours."]}}